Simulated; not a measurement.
{"formula": "Ca2LaUS6", "space_group": "R3", "property": "magnetic ordering temperature, exchange couplings and magnons", "method": {"name": "r²SCAN+rVV10 fit to collinear orders' energies, with a classical Monte Carlo", "program": "The DFT code and UppASD 6.0.2", "known_error": "Our tests had too few crystals with such spins to give its error."}, "notes": ["The couplings are from the energies of collinear orders, with the relaxed crystal held. 10 runs were made, in cells of up to 40 atoms. The k-meshes have 12 to 25 points.", "The Curie–Weiss temperature is much rougher than an ordering temperature, and can have the wrong sign where couplings compete.", "With the same couplings, quantum spins S would have mean-field and Curie–Weiss temperatures (S + 1)/S times as large as these classical ones.", "The remaining notes are on the crystal's structure and ground state.", "A partly filled 5f shell has several states in r²SCAN, and a calculation can end in one that is up to 0.1 eV per atom above the lowest, with another gap and another ranking of the magnetic orders.", "The ground state's moments on uranium are the spins alone, without the orbital moments that spin–orbit coupling brings. The real moments on uranium, and their order, may be quite different, or they may vanish.", "r²SCAN puts the filled 5f levels of uranium too high and the empty ones too low, so the real gap may be much wider than r²SCAN's.", "With spin–orbit coupling a gap in r²SCAN+rVV10 is usually too narrow, so it needn't be nearer the real one than the gap without.", "r²SCAN+rVV10 can choose the wrong magnetic order, or give one to a crystal that really has none."], "caution": "Some of these results are doubtful; see the notes after them.", "structure": {"cell": {"a": 7.034, "c": 18.548}, "sites": [["Ca", "3a", 0, 0, 0], ["Ca", "3a", 0, 0, 0.4904], ["La", "3a", 0, 0, 0.2047], ["U", "3a", 0, 0, 0.6938], ["S", "9b", 0.0388, 0.3384, 0.7666], ["S", "9b", 0.0439, 0.6613, 0.2695]], "relaxed_in": "r²SCAN+rVV10", "starting_structure": "a calculated one from the Alexandria database"}, "values": {"neel_temperature_K": null}, "ground_state": {"method": "r²SCAN+rVV10", "program": "dft", "energy_above_hull_meV_per_atom": 104, "magnetic_order": "antiferromagnetic"}, "notes_on_the_results": {"notes": ["The fit is too poor for any of the figures below to be given as a value. Such a misfit comes from couplings of more than two spins, from orbitals that are filled differently in different orders, or from longer couplings than could be fitted.", "They are fitted to E = −Σ J e·e over pairs of unit vectors, so a positive J favours parallel spins. There are 2 couplings, out to 7.4 Å, which take in those of longer bonds. Of the couplings, 1 is too small to tell from none, and taken as none. The fit misses the energies by 0.16 meV per spin, where those energies span 0.65 meV per spin. The spins are U 1.0 μB, by the orders' net moments. Spin–orbit coupling is left out, and the functional describes the f moments of U badly, so what follows may be far from the truth.", "The chief couplings in meV, each with the first atom's number of such neighbours and how their spins lie: U–U −0.07 (6 at 7.40 Å, opposed).", "All of one atom's couplings add up to: U +0.43 meV. In such a sum each counts as positive where it favours this order. In the model, parallel spins lie 0.43 meV per spin above this order, with the structure held.", "In the model this order is stable against every small turn, so no spiral, canting or other order lies lower.", "In a classical Monte Carlo (UppASD) it orders at 1.2 K, against 1.7 K in mean field. The Curie–Weiss temperature is −1.7 K for these classical spins.", "Magnons, by UppASD's linear spin-wave theory without anisotropy: their band is 0.86 meV wide, and long waves travel at 0.81 km/s in the fastest direction and 0.38 in the slowest.", "The remaining notes are on the crystal's structure and ground state.", "The spins lie 7.0 Å or more apart and hardly couple, so they would be paramagnetic at all but the lowest temperatures."]}, "run_times": {"this_property": ["r²SCAN+rVV10 single point, 10 runs (spin-polarised): from 7 s (20 atoms, 25 k-points) to 39 s (40 atoms, 12 k-points) on 16 vCPUs, summing to 3.1 min.", "UppASD, classical Heisenberg Monte Carlo temperature scan with the model's ground state and spin waves (2 spins and 6 couplings per cell, supercells of some thousands of spins): 22 s on 16 vCPUs (AMD EPYC).", "Together these used 56 vCPU-minutes."]}}